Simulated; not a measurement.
{"formula": "Hf3TaN", "space_group": "Pmn2_1", "property": "Bader charges", "method": {"name": "r²SCAN, with Bader's analysis of the density", "program": "our DFT code", "known_error": "In our tests on over 100 crystals, our DFT code's and VASP's mean charges of an element differed by 0.01 e in the median, and by about 0.3 e at most, in perchlorates, where our DFT code's match a calculation with all the electrons."}, "notes": ["Sites are numbered by element in the order of the structure's list, and are given only where an element's atoms differ by 0.05 e or more.", "A Bader charge is not an oxidation state: in a salt it's usually smaller, and in an alloy it also counts how the atoms share the space.", "Our own script averages the atoms' charges, and gives any maximum of the density on a bond between two like atoms of a non-metal or metalloid to those atoms.", "Electrons between the atoms, as in an electride, count as an atom's unless the density has a maximum there.", "The values leave out spin–orbit coupling."], "values": {"mean_charges_e": {"Hf": 0.99, "Ta": -1.03, "N": -1.95}, "charges_of_unlike_sites_e": {"Hf1": 0.79, "Hf2": 1.09}, "mean_basin_volumes_Å3": {"Hf": 16.8, "Ta": 26.5, "N": 11.0}}, "structure": {"cell": {"a": 6.399, "b": 5.421, "c": 5.066}, "sites": [["Hf", "2a", 0, 0.168, 0], ["Hf", "4b", 0.2487, 0.6659, 0.0023], ["Ta", "2a", 0, 0.8189, 0.4902], ["N", "2a", 0, 0.5036, 0.7482]], "relaxed_in": "r²SCAN", "starting_structure": "a calculated one from the Alexandria database"}, "ground_state": {"method": "r²SCAN", "program": "our DFT code", "energy_above_hull_meV_per_atom": 93, "magnetic_order": "none"}, "run_times": {"this_property": ["Our DFT code, r²SCAN single point with Bader charges (10 atoms, 504 k-points): 2.0 min on 4 vCPUs (AMD EPYC)."]}}